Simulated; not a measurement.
{"formula": "Sr4Bi6Se13", "space_group": "P2_1/m", "property": "band gap", "method": {"name": "HSE06, without phonons or spin–orbit coupling, but for the values that name the coupling", "program": "dft", "known_error": "In our tests on 56 compounds of Tl, Pb or Bi, HSE06 without spin–orbit coupling missed the measured gap by 0.5 eV on average, and was usually too wide."}, "notes": ["The change that spin–orbit coupling makes to the gap is from HSE06 made self-consistent with it.", "The gap with the coupling is the one to compare with measurement.", "In our tests on 16 gaps under 4 eV, HSE06 with the coupling was 0.2 eV narrower than measured on average, and it can be 1 eV narrower in an ionic crystal.", "Coordinates of k are in the reciprocal axes of the conventional cell.", "The remaining notes are on the crystal's structure and ground state.", "The ground state's band edges weren't searched for again with spin–orbit coupling, so its gap with that may be too wide. The ground state's two gaps alone don't show whether spin–orbit coupling has inverted the bands."], "caution": "Some of these results are doubtful; see the notes after them.", "structure": {"cell": {"a": 17.046, "b": 4.228, "c": 18.516, "beta": 90.63}, "sites": [["Sr", "2e", 0.0109, 0.25, 0.2538], ["Sr", "2e", 0.2702, 0.25, 0.3197], ["Sr", "2e", 0.4846, 0.25, 0.1592], ["Sr", "2e", 0.7426, 0.25, 0.2299], ["Bi", "2e", 0.0836, 0.25, 0.9224], ["Bi", "2e", 0.1066, 0.25, 0.5182], ["Bi", "2e", 0.3296, 0.25, 0.978], ["Bi", "2e", 0.5093, 0.25, 0.619], ["Bi", "2e", 0.6873, 0.25, 0.4554], ["Bi", "2e", 0.8264, 0.25, 0.8806], ["Se", "2e", 0.04, 0.25, 0.0901], ["Se", "2e", 0.1169, 0.25, 0.778], ["Se", "2e", 0.2347, 0.25, 0.6266], ["Se", "2e", 0.2809, 0.25, 0.1392], ["Se", "2e", 0.3768, 0.25, 0.8356], ["Se", "2e", 0.3941, 0.25, 0.461], ["Se", "2e", 0.5698, 0.25, 0.9832], ["Se", "2e", 0.5797, 0.25, 0.3216], ["Se", "2e", 0.6059, 0.25, 0.7363], ["Se", "2e", 0.8005, 0.25, 0.0563], ["Se", "2e", 0.8046, 0.25, 0.5622], ["Se", "2e", 0.858, 0.25, 0.7368], ["Se", "2e", 0.9776, 0.25, 0.4123]], "relaxed_in": "r²SCAN+rVV10", "starting_structure": "a measured one from the Crystallography Open Database"}, "values": {"band_gap_eV": 0.89, "gap_type": "direct", "valence_top_at": "zone-boundary point k = (0.5, 0, 0)", "conduction_bottom_at": "zone-boundary point k = (0.5, 0, 0)", "least_direct_gap_eV": 0.89, "band_gap_with_spin_orbit_eV": 0.47, "least_direct_gap_with_spin_orbit_eV": 0.47}, "ground_state": {"method": "r²SCAN+rVV10", "program": "dft", "energy_above_hull_meV_per_atom": 0, "band_gap_eV": 0.68, "band_gap_with_spin_orbit_eV": 0.32, "magnetic_order": "none"}, "notes_on_the_results": {"notes": ["The conduction bands are as low at the zone-boundary point k = (0.5, 0, −0.5), to within 0.01 eV.", "In so narrow a gap the coupling may have inverted the bands, which this calculation doesn't check."]}, "run_times": {"this_property": ["HSE06 single point with band energies, 2 runs (46 atoms, bands at 3 k-points): 49 s (4 k-points) and 2.1 min (10 k-points) on 32 vCPUs (AMD EPYC).", "HSE06+SOC single point with band energies (46 atoms, 10 k-points, bands at 2 k-points): 17 min on 32 vCPUs (AMD EPYC).", "Together these used 11 vCPU-hours."]}}